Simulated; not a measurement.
{"defect": "one of the stack's own Ge–Ge bonds", "passivant": "O", "place": "1.1 Å into the Ge from interface 2, Ge(001) under nitrided GeO₂", "stack": "nitrided GeO₂ on Ge(001)", "series": ["the passivants of one bond (at Ge5–Ge6, one of the stack's own Ge–Ge bonds) in a stack of nitrided GeO₂ on Ge(001), by the passivant"], "model": "The clean cell has 193 atoms and is 11.4 × 11.4 Å in the plane. It repeats 17 Å of Ge and 11 Å of amorphous GeO₂, with no vacuum. In the plane the Ge has r²SCAN's lattice constant (a = 5.677 Å). The film is one small, fully bonded network of about 3.6 g/cm³, which stands in for the glass. It has five N atoms near interface 1 and three near interface 2, but its band edges and permittivity are taken as the pure oxide's. The channel's atoms with one, two and three bonds to O or N number 1, 7 and 0 at interface 1, and 4, 3 and 1 at interface 2. The cell is one of 48 networks that were annealed by switching bonds under a model of springs, with four H atoms on chosen sorts of site. The learned potential PET-MAD relaxed the lowest, and r²SCAN chose among eight for a low energy, a clean gap, a small field in the channel and a usual density. The cell was aged until 47 anneals and pushes with PET-MAD proposed nothing that r²SCAN put 0.01 eV lower. r²SCAN then relaxed its atoms and its period. A real interface has many local structures, and this is only one.", "method": "Plane-wave PAW DFT in our DFT code, with waves that fade out about a cutoff of 510 eV and end at 561, the one k-point (¼, ¼, ¼) and 0.01 eV of Gaussian smearing. The meta-GGA r²SCAN and the screened hybrid HSE06 each relaxed all the atoms, at a fixed lattice. The learned potential PET-MAD, which knows no charge, relaxed 44 starts of the bare defect and 44 with the passivant, and proposed their forms. Rough neutral single points, and then the relaxed states' orbitals, suggested which charges could be stable with the Fermi level between about -1.6 and 1.8 eV on HSE06's scale below. No charge past ±4 was tried, nor past ±2 in a cell that differs from the clean one only by an O atom or an added H. r²SCAN relaxed the likeliest forms, and any that were built by rule, with the charge +2, +1 or 0 when bare and +2, +1 or 0 with the passivant. In each charge that the bare defect or the passivated one held, it also relaxed any new form among the lowest two that another learned potential found from those forms and 32 or more distortions. For the bare and the passivated defect that search had two rounds, whose starts and forms are counted together, repeats included. The second had more and other distortions, and handed up to twice as many forms to r²SCAN. HSE06 relaxed the lowest of them, and further starts. Each charge's lowest state was then solved again with a free spin and a search for lower electronic states. A charge counts only if it stays at the defect, and its periodic images are removed by this study's own solution of Komsa and Pasquarello's model for layered dielectrics. The single points are only of the charges that HSE06 holds. So small a cell can't show a shallow level. A layer's band edges are calculated apart, in the same functional on a k-mesh, and lined up by the potential at its inner atoms. They are the bulk material's, and lack a thin layer's confinement, though a monolayer's are those of the lone sheet. A crystal's have r²SCAN's shift from spin–orbit coupling, which nothing else has, and a glass's lie in the tails of its bands. No energy has vibrations or temperature.", "known_errors": "Against 10 measured activation energies of H₂'s reaction with dangling bonds and of the H's loss, with zero-point terms, HSE06 was 0.35 eV off on average (16% of their size). That missed our marks, but beat predicting no change between like cases. The others' mean misses were: HISS 0.36 eV (17%), r²SCAN 0.39 eV (18%). At the Si and Ge of a channel, its barriers counted from H₂ in the gas were on average 0.33 eV too low (21%), and its energies to free an H atom 0.48 eV too high (18%). Some of the measured barriers count from H₂ dissolved in the oxide, which could move that first error by 0.1 eV (6%) either way. Those are all in Si, SiGe, SiC or SiO₂, and no other material's, passivant's or step's energy was checked. r²SCAN's anharmonic X–H stretches were on average 2.6% from 12 measured ones, some of them on free surfaces. That failed our check, as it did no better between like cases than predicting no change. Against 10 measured levels of dangling bonds at Si and SiC under SiO₂, HSE06 was 0.58 eV off on average (28% of the gap). That failed our check, as it did no better between like cases than predicting no change. On Si its +1/0 levels were on average 0.31 eV too low (28%), and its 0/−1 levels 0.13 eV too high (12%). On SiC those of a C adatom over a second-layer C, which may not be the measured centre, were 2.01 eV too high (62%). Against 46 measured levels of main-group defects in bulk crystals, placed in the middle of such stacks' channels, HSE06 gave a value for 43, and was 0.13 eV off on average (7% of the gap). That missed our marks, but beat predicting no change between like cases. Against 24 measured levels of transition metals placed likewise, HSE06 was 0.18 eV off on average (13% of the gap). That passed our check. Against 9 measured levels in insulators, which are less surely assigned, HSE06 gave a value for 7, and was 0.54 eV off on average (8% of the insulator's calculated gap), mostly too low. That missed our marks, but beat predicting no change between like cases. Against 36 measured valence offsets at insulators, HSE06 was 0.73 eV off on average (36% of their size), mostly too low. That missed our marks, but beat predicting no change between like cases. HSE06's isotropic hyperfine couplings were a median of 22% from 9 measured ones. That missed our marks, but beat predicting no change between like cases. A 4×4 k-mesh moved r²SCAN's formation energies of seven defects by up to 0.03 eV (about 1%) in a stack on Si that is 12 Å wide, and a Si vacancy's by 0.18 eV (about 5%) in one of 11 Å. The search for forms had one round unless the method says two, and it can miss a lower one, above all in a glass. After one round, a harder search put some charge over 0.1 eV lower in r²SCAN in 18 of 70 random defects, by 0.55 eV on average (19% of those formation energies) and up to 1.3. After two, a third round did so in 8 of 50 others, by 0.47 eV on average (23% of those formation energies) and up to 1.0. A state with fewer than two unpaired electrons had our DFT code's light search for lower electronic states, and its standard one lowered none of 180 such states. In 139 defects, VASP's r²SCAN levels on the same structures differed by 0.02 eV on average (0.8% of the first layer's HSE06 gap). In 73 cases drawn at random, a wider search from another seed found a passivated form over 0.1 eV lower in r²SCAN for 21, by up to 3.44 eV (74% of its binding energy). In 69 cases, VASP's r²SCAN binding energy on the same structures differed by 0.03 eV on average (0.5%).", "notes": ["In HSE06's charge 0 the named bond is still whole, and another has broken.", "At a level outside the gap of Ge, one of the two charges would in time give its carrier to those bands. It stays at the defect here, since this thin cell's gap is wider or its own atoms hold it.", "Bare: In HSE06's charge +1 the defect's rebonding has left Ge3 short of a bond, about 4 Å away and 0.8 Å into the Ge from interface 2, Ge(001) under nitrided GeO₂. In charge +1 an unpaired electron is centred there. A carrier on such an atom counts as staying at the defect, but the place given and the model of the images don't follow it there. ", "With the passivant: In HSE06's charge +2 the defect's rebonding has left Ge3 short of a bond, about 4 Å away and 1.1 Å into the Ge from interface 2, Ge(001) under nitrided GeO₂. A carrier on such an atom counts as staying at the defect, but the place given and the model of the images don't follow it there. "], "conventions": "Edges, levels and orbitals count from each functional's own valence edge of Ge, where that layer comes nearest to the bare defect. A built-in field makes that edge vary with depth, which moves any energy that changes the charge. A binding energy is what it takes to remove the passivant, and a reaction energy is negative where passivation gives energy off. An energy at an edge or at mid-gap has the Fermi level there in Ge, and each defect in its lowest held charge. Atoms keep their numbers in the clean stack, added ones follow those, and z runs across the layers. Each near atom is at its periodic image nearest the defect, so a bond may cross the cell's edge. An IAO charge is an atom's charge in our DFT code's intrinsic atomic orbitals.", "band_edges_eV": {"HSE06": {"Ge": {"valence": 0.0, "conduction": 0.67}, "amorphous GeO₂": {"valence": -3.35, "conduction": 1.84}}, "HISS": {"Ge": {"valence": 0.0, "conduction": 0.93}, "amorphous GeO₂": {"valence": -3.85, "conduction": 2.43}}, "TASK": {"Ge": {"valence": 0.0}, "amorphous GeO₂": {"valence": -2.94, "conduction": 2.29}}, "r²SCAN": {"Ge": {"valence": 0.0, "conduction": 0.26}, "amorphous GeO₂": {"valence": -2.65, "conduction": 1.29}}, "G₀W₀ from HSE06, in the bulk crystal, on HSE06's scale, with no like correction to the defect's levels": {"known_error": "G₀W₀'s edges aren't shown to be better than the hybrids'.", "Ge": {"valence": -0.51, "conduction": 0.27}}}, "binding_energy_eV": {"against a free O atom": {"with both in charge +2": {"HSE06": 5.03, "HISS": 5.02, "r²SCAN": 5.36}, "with both in charge +1": {"HSE06": 4.81, "HISS": 4.78, "r²SCAN": 5.15}, "with both in charge 0": {"HSE06": 4.78, "HISS": 4.82, "r²SCAN": 5.1}, "at the valence edge": {"HSE06": 4.78, "HISS": 4.82, "r²SCAN": 5.1}, "at mid-gap": {"HSE06": 4.78, "HISS": 4.82, "r²SCAN": 5.1}, "at the conduction edge": {"HSE06": 4.78, "HISS": 4.82, "r²SCAN": 5.1}}}, "reaction_energy_at_mid-gap_eV": {"exchanging atoms with O₂ molecules": {"HSE06": -2.07, "HISS": -2.29, "r²SCAN": -2.27}, "from H₂O, giving off H₂": {"HSE06": 0.55, "HISS": 0.47, "r²SCAN": 0.21}}, "effect on the gap of Ge": {"bare, it is neutral across the gap; with the passivant, it is neutral across the gap": ["HSE06", "HISS", "TASK", "r²SCAN"]}, "lowest_held_charges_as_the_Fermi_level_rises_through_that_gap": {"bare": {"HSE06": ["0"], "HISS": ["0"], "TASK": ["0"], "r²SCAN": ["0"]}, "passivated": {"HSE06": ["0"], "HISS": ["0"], "TASK": ["0"], "r²SCAN": ["0"]}}, "charge_transition_levels_eV": {"bare": {"+2/+1, which are never the lowest together in HSE06": {"HSE06": 0.11, "HISS": 0.2, "TASK": -0.14, "r²SCAN": -0.11}, "+2/0": {"HSE06": -0.58, "HISS": -0.53, "TASK": -0.94, "r²SCAN": -0.72}, "+1/0, which are never the lowest together in HSE06": {"HSE06": -1.27, "HISS": -1.26, "TASK": -1.75, "r²SCAN": -1.34}}, "passivated": {"+2/+1, which are never the lowest together in HSE06": {"r²SCAN": 0.1}, "+1/0, which are never the lowest together in HSE06": {"HSE06": -1.24, "HISS": -1.3, "TASK": -1.62, "r²SCAN": -1.29}}}, "agreement_of_the_functionals": {"spread_of_the_binding_energy_at_mid-gap": "0.32 eV, or 7% of HSE06's binding energy", "all_give_the_reaction_with_the_elements_one_sign": true}, "bare_at_mid-gap_in_HSE06": [{"charge": "0", "net_spin_moment_mu_B": 0, "atoms": [{"atom": "Ge5", "bonds_angstrom": {"N106": 1.846, "Ge13": 2.414, "Ge14": 2.431, "Ge6": 2.476}, "bond_angles_degrees": [96.0, 101.2, 109.3, 111.1, 115.1, 121.6], "iao_charge": 0.37, "iao_charge_in_the_clean_stack": 0.37}, {"atom": "Ge6", "bonds_angstrom": {"O174": 1.812, "Ge9": 2.429, "Ge16": 2.474, "Ge5": 2.476}, "bond_angles_degrees": [95.6, 102.6, 109.6, 110.5, 110.6, 126.0], "iao_charge": 0.47, "iao_charge_in_the_clean_stack": 0.47}], "distances_across_the_defect_angstrom": {"Ge5–Ge6": 2.48}, "largest_move_of_a_host_atom_angstrom": {"within 5 Å": 0.01, "beyond": 0.0}, "included_correction_for_periodic_images_eV": 0.0}], "passivated_in_HSE06": [{"charge": "+2", "net_spin_moment_mu_B": 0, "atoms": [{"atom": "O194", "bonds_angstrom": {"Ge6": 1.754, "Ge16": 1.806}, "bond_angles_degrees": [124.1], "iao_charge": -0.83}, {"atom": "Ge5", "bonds_angstrom": {"N106": 1.824, "O166": 2.035, "Ge13": 2.417, "Ge14": 2.439}, "bond_angles_degrees": [80.9, 99.3, 110.7, 113.2, 118.4, 123.5], "iao_charge": 0.76, "iao_charge_in_the_clean_stack": 0.37}, {"atom": "Ge6", "bonds_angstrom": {"O194": 1.754, "O174": 1.769, "O149": 1.805, "Ge9": 2.434}, "bond_angles_degrees": [101.6, 103.7, 104.1, 111.3, 113.2, 120.5], "iao_charge": 1.24, "iao_charge_in_the_clean_stack": 0.47}, {"atom": "Ge3", "bonds_angstrom": {"O193": 1.735, "Ge12": 2.42, "Ge11": 2.465}, "bond_angles_degrees": [102.7, 118.8, 125.7], "iao_charge": 0.77, "iao_charge_in_the_clean_stack": 0.91}, {"atom": "O149", "bonds_angstrom": {"Ge133": 1.779, "Ge6": 1.805}, "bond_angles_degrees": [125.7], "iao_charge": -0.83, "iao_charge_in_the_clean_stack": -0.84}, {"atom": "Ge16", "bonds_angstrom": {"O194": 1.806, "Ge21": 2.4, "Ge7": 2.432, "Ge24": 2.518}, "bond_angles_degrees": [95.5, 95.6, 110.8, 112.4, 118.1, 121.4], "iao_charge": 0.39, "iao_charge_in_the_clean_stack": -0.09}], "distances_across_the_defect_angstrom": {"Ge5–Ge6": 4.25}, "new_bonds_angstrom": {"Ge5–O166": 2.03, "Ge6–O149": 1.8, "Ge6–O194": 1.75, "Ge16–O194": 1.81}, "broken_bonds_angstrom": {"Ge3–O149": 2.84, "Ge5–Ge6": 4.25, "Ge6–Ge16": 3.15}, "largest_move_of_a_host_atom_angstrom": {"within 5 Å": 1.17, "beyond": 0.42}, "included_correction_for_periodic_images_eV": 0.25}, {"charge": "+1", "net_spin_moment_mu_B": 1, "atoms": [{"atom": "O194", "bonds_angstrom": {"Ge6": 1.733, "Ge16": 1.799}, "bond_angles_degrees": [136.0], "iao_charge": -0.81}, {"atom": "Ge5", "bonds_angstrom": {"N106": 1.833, "Ge13": 2.408, "Ge14": 2.415}, "bond_angles_degrees": [112.7, 117.3, 117.9], "iao_charge": 0.42, "iao_charge_in_the_clean_stack": 0.37}, {"atom": "Ge6", "bonds_angstrom": {"O194": 1.733, "O174": 1.772, "O149": 1.978, "Ge9": 2.459}, "bond_angles_degrees": [99.2, 101.5, 111.8, 113.2, 113.3, 116.3], "iao_charge": 1.18, "iao_charge_in_the_clean_stack": 0.47}, {"atom": "Ge16", "bonds_angstrom": {"O194": 1.799, "Ge21": 2.425, "Ge7": 2.432, "Ge24": 2.495}, "bond_angles_degrees": [88.1, 107.3, 108.0, 112.9, 116.4, 121.2], "iao_charge": 0.38, "iao_charge_in_the_clean_stack": -0.09}], "distances_across_the_defect_angstrom": {"Ge5–Ge6": 3.72}, "new_bonds_angstrom": {"Ge6–O149": 1.98, "Ge6–O194": 1.73, "Ge16–O194": 1.8}, "broken_bonds_angstrom": {"Ge5–Ge6": 3.72, "Ge6–Ge16": 3.27}, "largest_move_of_a_host_atom_angstrom": {"within 5 Å": 1.31, "beyond": 0.19}, "hirshfeld_spins": {"Ge14": 0.09}, "hyperfine_couplings_MHz": [{"atom": "Ge5", "isotope": "Ge-73", "isotropic": -175.8, "principal_values": [-225.3, -151.8, -150.4]}, {"atom": "Ge14", "isotope": "Ge-73", "isotropic": -41.3, "principal_values": [-47.7, -38.8, -37.3]}, {"atom": "O194", "isotope": "O-17", "isotropic": -30.7, "principal_values": [-40.9, -25.8, -25.5]}, {"atom": "Ge23", "isotope": "Ge-73", "isotropic": -30.6, "principal_values": [-35.5, -28.5, -27.8]}], "localised_orbitals": [{"eV": -0.5, "spin": "up", "filling": 1.0, "share_on_the_near_atoms": 0.64, "largest_shares": {"Ge5": 0.34, "Ge14": 0.08, "Ge23": 0.05}}, {"eV": 0.65, "spin": "down", "filling": 0.0, "share_on_the_near_atoms": 0.4, "largest_shares": {"Ge5": 0.17, "Ge14": 0.06, "Ge23": 0.04, "Ge13": 0.04}}], "included_correction_for_periodic_images_eV": 0.07}, {"charge": "0", "net_spin_moment_mu_B": 0, "atoms": [{"atom": "O194", "bonds_angstrom": {"Ge6": 1.753, "Ge16": 1.778}, "bond_angles_degrees": [125.9], "iao_charge": -0.79}, {"atom": "Ge5", "bonds_angstrom": {"N106": 1.846, "Ge13": 2.424, "Ge14": 2.431, "Ge6": 2.467}, "bond_angles_degrees": [93.8, 97.3, 111.6, 113.9, 116.2, 121.5], "iao_charge": 0.35, "iao_charge_in_the_clean_stack": 0.37}, {"atom": "Ge6", "bonds_angstrom": {"O194": 1.753, "O174": 1.791, "Ge9": 2.417, "Ge5": 2.467}, "bond_angles_degrees": [97.6, 105.2, 110.1, 113.7, 113.7, 115.0], "iao_charge": 0.86, "iao_charge_in_the_clean_stack": 0.47}, {"atom": "Ge16", "bonds_angstrom": {"O194": 1.778, "Ge7": 2.435, "Ge21": 2.453, "Ge24": 2.486}, "bond_angles_degrees": [88.9, 105.9, 110.9, 111.6, 114.4, 123.6], "iao_charge": 0.39, "iao_charge_in_the_clean_stack": -0.09}], "distances_across_the_defect_angstrom": {"Ge5–Ge6": 2.47}, "new_bonds_angstrom": {"Ge6–O194": 1.75, "Ge16–O194": 1.78}, "broken_bonds_angstrom": {"Ge6–Ge16": 3.15}, "largest_move_of_a_host_atom_angstrom": {"within 5 Å": 0.49, "beyond": 0.21}, "included_correction_for_periodic_images_eV": 0.0, "near_atoms_angstrom": {"Ge6": [0.81, -0.09, -0.13], "O194": [0.37, 1.6, -0.03], "Ge5": [-1.18, -1.51, 0.16], "O174": [1.08, -1.87], "N106": [-1.52, -1.61, -1.65], "Ge16": [-0.42, 2.4, 1.35], "Ge134": [-0.4, -0.71, -2.77], "Ge9": [2.7, -0.68, 1.26], "Ge13": [-3.04, -0.52, 1.36], "Ge21": [-1.65, 0.87, 2.83], "Ge14": [-0.09, -3.33, 1.35], "Ge22": [1.27, -1.96, 2.84], "Ge7": [-2.08, 3.31, -0.18], "Ge112": [-0.7, 2.53, -2.99], "O149": [2.72, 2.88, -0.71], "O138": [1.05, 2.42, -3.08], "O184": [-1.14, 3.58, -1.65], "Ge119": [-2.98, -2.45, -2.28], "Ge133": [2.33, 3.31, -2.34], "Ge24": [1.2, 3.79, 2.62], "O166": [-3.43, -3.29, -0.81]}}], "higher_forms_with_the_passivant": {"charge 0": {"r²SCAN": [{"eV_higher": 0.26, "net_spin_moment_mu_B": 0, "new_bonds_angstrom": {"Ge5–O194": 1.77, "Ge6–O194": 1.78}, "broken_bonds_angstrom": {"Ge5–Ge6": 3.38}}, {"eV_higher": 0.34, "net_spin_moment_mu_B": 0, "new_bonds_angstrom": {"Ge6–O194": 1.75, "Ge9–O194": 1.76}, "broken_bonds_angstrom": {"Ge6–Ge9": 3.14}}, {"eV_higher": 1.55, "net_spin_moment_mu_B": 0, "new_bonds_angstrom": {"Ge6–O194": 1.86, "Ge9–O194": 1.99, "Ge22–O194": 1.92}, "broken_bonds_angstrom": {"Ge6–Ge9": 2.92, "Ge9–Ge22": 3.67}}]}}, "run_times": ["r²SCAN relaxation in our DFT code, 15 runs (193 atoms): 110 to 1,878 s each on 16 vCPUs (AMD EPYC, AMD EPYC 9755, Intel Xeon, Intel Xeon 6975P-C).", "search of the defect's forms with the learned potential PET-MAD, 4 runs (193 to 194 atoms): 169 to 248 s each on 16 vCPUs (AMD EPYC, Intel Xeon).", "r²SCAN single point with a search for lower states in our DFT code, 5 runs (193 atoms): 179 to 616 s each on 16 vCPUs (AMD EPYC, Intel Xeon, Intel Xeon 6975P-C).", "r²SCAN rough single points on the proposed forms in our DFT code, 6 runs (193 to 194 atoms): 152 to 328 s each on 16 vCPUs (AMD EPYC, Intel Xeon, Intel Xeon 6975P-C).", "relaxations with a learned potential, and not DFT, 10 runs (193 to 194 atoms): 5 to 14 s each on one shared H100.", "HSE06 relaxation in our DFT code, 5 runs (193 atoms): 240 to 1,762 s each on 32 vCPUs (AMD EPYC, AMD EPYC 9755, Intel Xeon).", "HSE06 single point with a search for lower states in our DFT code, 4 runs (193 to 194 atoms): 41 to 50 s each on one H100.", "HSE06 single point with a search for lower states in our DFT code, 3 runs (193 atoms): 692 to 5,745 s each on 32 vCPUs (AMD EPYC, Intel Xeon).", "HISS single point with a search for lower states in our DFT code, 3 runs (193 atoms): 917 to 1,705 s each on 32 vCPUs (AMD EPYC, Intel Xeon).", "HISS single point with a search for lower states in our DFT code, 4 runs (193 to 194 atoms): 56 to 66 s each on one H100.", "TASK single point with a search for lower states in our DFT code, 4 runs (193 atoms): 161 to 429 s each on 16 vCPUs (AMD EPYC, Intel Xeon).", "r²SCAN relaxation in our DFT code, 12 runs (193 to 194 atoms): 13 to 47 s each on one H100.", "r²SCAN single point with a search for lower states in our DFT code, 4 runs (194 atoms): 13 to 23 s each on one H100.", "HSE06 relaxation in our DFT code, 4 runs (194 atoms): 17 to 30 s each on one H100.", "TASK single point with a search for lower states in our DFT code, 3 runs (194 atoms): 15 to 20 s each on one H100."]}